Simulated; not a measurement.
{"formula": "BeAs2", "space_group": "C2/c", "property": "point defect", "of": {"defect": "Ge on As's site", "site": ["As", "8f", 0.2381, 0.3122, 0.2504]}, "method": {"name": "r²SCAN supercell at one k-point, searched from several starting structures in PBEsol, corrected for its size, and set against HSE06's band edges", "program": "VASP 6.6.1, with our DFT code for the band edges and the permittivity, and pydefect 0.10.1 for the correction", "known_error": "Twenty-four acceptors' levels were 0.26 eV from measured ones on average, and mostly too deep; formation energies were 0.5 eV off for Schottky and Frenkel pairs, nearly all in halides, and a like calculation of neutral oxygen vacancies was 0.8 eV off."}, "notes": ["Charges from +1 to −1 were calculated, in a supercell of 48 atoms whose images lie 9.9 Å apart. There, at one mean-value k-point, away from Γ, VASP relaxed ten defect structures with PBEsol, and then, with r²SCAN, the best at each charge that the defect held. A relaxation stops, often at its first step in the second functional, once it is predicted to gain under 4 meV more in the first or 8 meV in the second, and that gain is counted. One that runs out of steps may have up to 50 meV left. The size correction (after Kumagai and Oba) uses a static permittivity of 11.5 to 12.0 by axis. Of three sites it is on the one that is lowest at a charge of −1, by 0.05 and 0.24 eV in PBEsol. Its other charges were started only there, and on another site its levels may differ. Of the five sites that As has, only three were calculated.", "Only the nearest neighbours are listed, so longer bonds may be left out."], "structure": {"cell": {"a": 10.694, "b": 10.692, "c": 8.369, "beta": 108.61}, "sites": [["Be", "8f", 0.0826, 0.1862, 0.0755], ["Be", "8f", 0.17, 0.4389, 0.4242], ["As", "4e", 0, 0.0746, 0.25], ["As", "4e", 0, 0.5503, 0.25], ["As", "8f", 0.0798, 0.3125, 0.5705], ["As", "8f", 0.1691, 0.0627, 0.9273], ["As", "8f", 0.2381, 0.3122, 0.2504]], "relaxed_in": "r²SCAN", "starting_structure": "a guess, made by putting other elements into another crystal's structure, and relaxing or resizing it with learned potentials"}, "values": {"host_band_gap_eV": 1.01, "stable_charges": [0, -1], "transition_levels": [{"charges": "0/-1", "above_valence_band_eV": 0.03, "below_conduction_band_eV": 0.98, "kind": "shallow acceptor"}], "formation_energy_with_fermi_level_at_valence_band_top_eV": {"0": 1.23, "-1": 1.26}, "formation_energy_with_fermi_level_in_mid_gap_eV": 0.75, "growth_for_these_energies": {"favours_the_defect": "most", "chemical_potentials_from_elements_at_0_K_eV": {"Ge": -0.26, "As": -0.31}, "in_equilibrium_with": ["solid Be₃As₂ from our own calculations", "solid BeGeAs₂ from the Materials Project"]}}, "ground_state": {"method": "r²SCAN", "program": "our DFT code", "energy_above_hull_meV_per_atom": 0, "magnetic_order": "none"}, "notes_on_the_results": {"notes": ["Aligned by the mean electrostatic potential, HSE06's valence-band top lies 0.23 eV below r²SCAN's, and its conduction-band bottom 0.16 eV above r²SCAN's, whose gap is 0.63 eV with the supercell's settings. Unless it is said below, a deep level stays put while those edges move, so its depth changes by that edge's shift.", "The level (0/−1) is shallow: no deeper state of its hole was found by a search that began in PBEsol, and a hydrogen-like model with a calculated band mass of 0.3 free-electron masses binds it by roughly 0.029 eV.", "At a charge of −1, it has 2 Be at 2.27 Å and 2 As at 2.44 Å, where As had 2 Be at 2.27 Å and 2 As at 2.44 Å.", "The remaining notes are on the crystal's structure and ground state.", "At its size, the gap in r²SCAN is typically 20 to 40% too narrow, by our tests, and can be under half the real one."]}, "run_times": {"this_property": ["Our DFT code, r²SCAN single point (24 atoms, 18 k-points): 17 s on 4 vCPUs (AMD EPYC).", "Our DFT code, HSE06 single point with band energies, 2 runs (24 atoms, 45 k-points): 4.1 min (bands at 2 k-points) and 4.5 min (bands at 1 k-point) on 32 vCPUs (AMD EPYC).", "Our DFT code, r²SCAN single point with band energies (24 atoms, 45 k-points, bands at 4 k-points): 12 s on 16 vCPUs (AMD EPYC).", "Our DFT code, r²SCAN DFPT Γ-point phonons, permittivity and Born charges with their ground state (24 atoms, 100 k-points, further k-points of its own for the field's response): 5.8 min on 16 vCPUs (AMD EPYC).", "pydefect, finite-size charge corrections, 9 runs: 2 s each on 4 vCPUs (Intel Xeon), summing to 18 s.", "Its runs, timed or not, include those on the perfect crystal, and any on an element, but not those behind its hull of competing phases."]}}